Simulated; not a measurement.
{"formula": "Zn3In2S6", "space_group": "P3m1", "property": "relaxed structure and ground state", "method": {"name": "MS2", "program": "VASP 6.6.1", "in_general": "The crystal is relaxed with density functional theory in VASP, a plane-wave PAW code, using MS2, a meta-GGA functional, with spin. DFT starts from a learned potential's guess (PET-MAD or PET-OMat) where that lies near the starting structure, and from the starting structure too where the guess goes far. A few collinear magnetic orders are tried wherever a moment survives, and the relaxation keeps the starting symmetry unless such an order lowers it. All this is at 0 K, for perfectly ordered crystals, without zero-point energy, spin–orbit coupling, a Hubbard U or long-range dispersion forces. VASP gives the energies, forces and stresses, and our own optimiser moves the atoms and the cell, with the stress corrected for the finite cutoff. In our tests, runs on one structure settled in states up to 0.17 eV per atom apart, and volumes were up to 8% too small."}, "structure": {"cell": {"a": 3.865, "c": 18.234}, "sites": [["Zn", "1a", 0, 0, 0], ["Zn", "1a", 0, 0, 0.4235], ["Zn", "1b", "1/3", "2/3", 0.59], ["In", "1b", "1/3", "2/3", 0.1843], ["In", "1c", "2/3", "1/3", 0.7963], ["S", "1a", 0, 0, 0.2401], ["S", "1a", 0, 0, 0.5573], ["S", "1a", 0, 0, 0.8767], ["S", "1b", "1/3", "2/3", 0.0462], ["S", "1b", "1/3", "2/3", 0.3865], ["S", "1b", "1/3", "2/3", 0.7244]], "relaxed_in": "MS2", "starting_structure": "a calculated one from the Materials Project", "before_relaxation": {"space_group": "P3m1", "cell": {"a": 3.906, "c": 18.784}, "sites": [["Zn", "1a", 0, 0, 0], ["Zn", "1a", 0, 0, 0.4266], ["Zn", "1b", "1/3", "2/3", 0.5981], ["In", "1b", "1/3", "2/3", 0.1764], ["In", "1c", "2/3", "1/3", 0.8028], ["S", "1a", 0, 0, 0.2313], ["S", "1a", 0, 0, 0.5636], ["S", "1a", 0, 0, 0.8804], ["S", "1b", "1/3", "2/3", 0.0429], ["S", "1b", "1/3", "2/3", 0.3894], ["S", "1b", "1/3", "2/3", 0.7323]]}}, "values": {"volume_Å3_per_atom": 21.44, "density_g_per_cm3": 4.35, "formation_energy_eV_per_atom": -0.66, "band_gap_eV": 0.17, "least_direct_gap_eV": 0.17, "magnetic_order": "none"}, "notes_on_the_results": {"notes": ["Relaxed Zn₃In₂S₆: space group P3m1, 11 atoms in the primitive cell, 21.44 Å³ per atom, 4.35 g/cm³", "Neighbours: Zn1, Zn2 and Zn3 have 4 S at 2.25 to 2.45 Å [ZnS₄ tetrahedron, angles 105 to 114°]. In1 has 4 S (3 at 2.45 and 1 at 2.52 Å) [InS₄ tetrahedron, angles 104 to 115°]. In2 has 6 S (3 at 2.59 and 3 at 2.67 Å) [InS₆ octahedron, angles 85 to 97°]. S1 has 3 In at 2.45 Å. S2 has 4 Zn (3 at 2.31 and 1 at 2.44 Å). S3 and S6 have 1 Zn at 2.25 to 2.45 Å and 3 In at 2.59 to 2.67 Å. S4 has 3 Zn at 2.38 Å and 1 In at 2.52 Å. S5 has 3 Zn at 2.33 Å. The shortest Zn–Zn distance is 3.77 Å and In–In 3.86 Å.", "The strongest bonds, judged by their lengths, form layers, and the shortest contact between those is Zn–S at 3.34 Å.", "DFT ends in this structure both from the starting structure and from a learned potential's guess.", "Formation energy: −0.660 eV per atom, from hcp Zn (space group P6_3/mmc), tetragonal In (space group I4/mmm) and orthorhombic S₈ (space group Fddd).", "Magnetism: no moments survive from a start with parallel spins.", "Band gap (MS2): 0.17 eV, direct, at Γ. The valence bands are as high at A, to within 0.01 eV."]}, "run_times": {"this_calculation": ["VASP, MS2 single point, 4 runs (11 atoms): from 2.5 min (25 k-points, spin-polarised, light settings) to 6.3 min (128 k-points) on 4 vCPUs (AMD EPYC), summing to 18 min.", "The learned potential PET-OMat, finite-difference Hessian to precondition DFT's relaxation, 3 runs (11 atoms): 7 to 11 s each on 4 vCPUs (AMD EPYC), summing to 28 s.", "VASP, MS2 relaxation, 3 runs (11 atoms): from 4.5 min (36 k-points, 4 steps) to 8.2 min (144 k-points, 3 steps) on 16 vCPUs (AMD EPYC), summing to 20 min.", "VASP, MS2 single point with band energies (11 atoms, 144 k-points, bands at 92 k-points): 8.4 min on 16 vCPUs (AMD EPYC).", "Together these used 8.7 vCPU-hours."]}}